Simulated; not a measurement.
{"formula": "InSbSe3", "space_group": "Cmc2_1", "property": "one free layer's structure and bands, and the energy to peel it off the crystal", "method": {"name": "r²SCAN+rVV10, with HSE06 for the gap that is marked so", "program": "dft", "known_error": "In our tests its exfoliation energies lay within the wide scatter of measurements for three crystals and 35% under the one measurement for a fourth, the gaps of 11 monolayers were on average a fifth narrower than tunnelling spectra give on a substrate (which itself narrows them), and the ionisation energies of three dichalcogenides were within 0.15 eV of the usual values on a substrate, so that with the narrow gaps their affinities came out 0.4 to 0.6 eV too large, while wide-gap BN's ionisation energy was 1.5 eV too small. Those tests were all without HSE06."}, "notes": ["X lies along the layer's a, and Y along its b.", "The layer's other figures leave out spin–orbit coupling.", "The shortest contact between the crystal's layers is Se–Se.", "The layer was relaxed with about 14 Å of vacuum between its images, keeping its symmetry, and wasn't tested for distortions or unstable vibrations. Its cell is converged to about 0.3% by its stress, with any steps made between relaxations in fixed cells.", "The space group and the ground state are the bulk crystal's, as are the sizes of the errors in the later notes, though their warnings about the method hold for the layer too."], "caution": "Some of these results are doubtful; see the notes after them.", "values": {"exfoliation_energy_meV_per_Å2": 17.0, "exfoliation_energy_meV_per_atom": 46, "exfoliation_energy_from_a_better_stacking_meV_per_Å2": 18.0, "layer_band_gap_eV": 0.6, "layer_gap_is_direct": false, "layer_least_direct_gap_eV": 1.24, "layer_valence_top_at": "a point 0.4 of the way from Γ to X", "layer_conduction_bottom_at": "Γ", "layer_band_gap_hse06_eV": 0.83, "layer_band_gap_with_spin_orbit_eV": 0.57, "layer_ionisation_energy_eV": 5.37, "layer_electron_affinity_eV": 4.77, "layer_magnetic_order": "none", "layer_thickness_between_outermost_nuclei_Å": 6.94, "layer_strain_when_freed_percent": {"least": -0.5, "greatest": 0.5}, "layer_spacing_in_the_crystal_Å": 9.91, "shortest_contact_between_layers_Å": 3.7}, "structure": {"free_layer": {"layer_group_in_its_standard_setting": "pm2_1n", "cell": {"a": 3.932, "b": 6.854, "gamma": 90.0}, "columns": ["element", "x", "y", "height_Å"], "atoms": [["In", 0.5, 0.5036, -1.82], ["In", 0.0, 0.0036, 1.82], ["Sb", 0.0, 0.9985, -2.01], ["Sb", 0.5, 0.4985, 2.01], ["Se", 0.5, 0.8302, -3.472], ["Se", 0.0, 0.3405, -3.308], ["Se", 0.0, 0.6517, -0.09], ["Se", 0.5, 0.1517, 0.09], ["Se", 0.5, 0.8405, 3.308], ["Se", 0.0, 0.3302, 3.472]], "relaxed_in": "r²SCAN+rVV10"}, "bulk_crystal": {"cell": {"a": 3.953, "b": 19.818, "c": 6.822}, "sites": [["In", "4a", 0, 0.1587, 0], ["Sb", "4a", 0, 0.3515, 0.0042], ["Se", "4a", 0, 0.0749, 0.6716], ["Se", "4a", 0, 0.2541, 0.3499], ["Se", "4a", 0, 0.4169, 0.6603]], "relaxed_in": "r²SCAN+rVV10", "starting_structure": "a calculated one from the Alexandria database"}}, "ground_state": {"method": "r²SCAN+rVV10", "program": "dft", "energy_above_hull_meV_per_atom": 22, "magnetic_order": "none"}, "notes_on_the_results": {"notes": ["By an estimate from runs of rigid layers, the crystal would gain 1.0 meV/Å² by sliding its layers to another stacking.", "Where the edges lie is less sure than the gap, since other valleys may come close.", "In HSE06, by the DFT code, at the same positions and without spin–orbit coupling, the layer's gap is 0.83 eV, indirect by 0.68 eV. The crystal's gap in HSE06 is 0.67 eV.", "In the DFT code's r²SCAN+rVV10, the layer's gap is 0.57 eV with spin–orbit coupling and 0.60 eV without.", "The remaining notes are on the crystal's structure and ground state.", "The crystal lies 22 meV per atom above another structure of this formula, one from the Materials Project in space group Pnma.", "In r²SCAN+rVV10, a gap as narrow as this crystal's is often half the real one, or less."]}, "run_times": {"this_property": ["r²SCAN+rVV10 single point, 5 runs (10 atoms): from 19 s (24 k-points, cell with vacuum) to 32 s (160 k-points) on 4 vCPUs (AMD EPYC), summing to 2.1 min.", "r²SCAN+rVV10 single point, 21 runs (10 atoms, 160 k-points): 10 to 31 s each on 16 vCPUs, summing to 5.7 min.", "r²SCAN+rVV10 relaxation in a fixed cell, 4 runs (10 atoms, 40 k-points, cell with vacuum): from 8 s (4 steps) to 15 s (5 steps) on 16 vCPUs (AMD EPYC), summing to 52 s.", "r²SCAN+rVV10 single point with band energies, 4 runs (10 atoms, 40 k-points, cell with vacuum): from 8 s (bands at 18 k-points) to 21 s (bands at 66 k-points) on 16 vCPUs (AMD EPYC), summing to 60 s.", "HSE06 single point with band energies (10 atoms, 30 k-points, bands at 3 k-points): 35 s on 32 vCPUs (AMD EPYC).", "HSE06 single point with band energies (10 atoms, 80 k-points, bands at 3 k-points): 58 s on 16 vCPUs (AMD EPYC).", "r²SCAN+rVV10+SOC single point with band energies (10 atoms, 24 k-points, bands at 14 k-points, cell with vacuum): 36 s on 16 vCPUs (AMD EPYC).", "Together these used 2.9 vCPU-hours."]}}